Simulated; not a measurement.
{"formula": "CaLa2Pt2", "space_group": "P4/mbm", "property": "optical response and colour of a metal", "method": {"name": "r²SCAN", "program": "dft", "known_error": "In our tests on 21 metals, its reflectance near 633 nm missed the measured one by 4 percentage points in the median, but by 19 to 28 in copper, TiN and AuAl₂, and in an earlier test by 38 in VN."}, "notes": ["The spectrum is that of independent particles, without local fields or spin–orbit coupling. The free electrons' damping isn't calculated, but taken as 0.1 eV. The transitions between bands are smeared by 0.1 eV, and their lifetimes, which would smooth peaks and dips, are left out.", "A reflectance is a flat surface's at normal incidence, and the colour is that of its mirror reflection in daylight. They and ε are means over polarisations. The film is free-standing and has that mean ε, and the sunlight is AM1.5G. The sphere is far smaller than the wavelength, and a value for a range is a mean over photon energy. The dip is the lowest clear local minimum from 390 to 750 nm, and its place is only rough.", "r²SCAN misplaces the f levels of La, so the transitions from or to them are unreliable.", "The lowest plasmon is taken as the first energy at which ε₁ rises through zero with an ε₂ under 2, or under 5 if that zero is sharp. The strongest peak of energy loss can lie far higher. Over 8 eV ε₁ often grazes zero, so the plasmon can be many eV wide, and another zero could have counted. Its energy hasn't been tested against measurement."], "values": {"unscreened_plasma_energy_of_free_electrons_eV": 3.05, "polarisation_of_plasmon_and_onset": "none, as they are those of the mean ε", "lowest_plasmon_eV": 10.9, "interband_onset_eV": null, "reflectance_percent": {"450 nm": 38, "550 nm": 41, "633 nm": 55, "650 nm": 58}, "permittivity_at_633_nm": {"ε1": -5.3, "ε2": 11}, "dip_in_reflectance": {"wavelength_nm": 440, "reflectance_percent": 38}, "interband_ε2": {"0.5 eV": 63, "0.75 eV": 45, "1 eV": 38, "1.25 eV": 29, "1.5 eV": 24, "2 eV": 9.9, "3 eV": 11, "5 eV": 7.4}, "plasmonic_quality_−ε1/ε2_at_633_nm": 0.5, "colour_CIELAB": {"L*": 72, "a*": 9, "b*": 6, "C*": 10}, "sunlight_absorbed_by_an_opaque_piece_percent": 44, "daylight_through_a_10_nm_film_percent": 43, "width_of_hyperbolic_range_eV": 0.0, "absorption_of_a_small_sphere_in_water_um2_per_um3": {"400 to 700 nm": 21, "700 to 1350 nm": 5.9}, "mean_interband_ε2_from_800_to_2500_nm": 38}, "structure": {"cell": {"a": 8.047, "c": 4.102}, "sites": [["Ca", "2a", 0, 0, 0], ["La", "4h", 0.1595, 0.6595, 0.5], ["Pt", "4g", 0.3605, 0.8605, 0]], "relaxed_in": "r²SCAN", "starting_structure": "a calculated one from the Open Quantum Materials Database"}, "ground_state": {"method": "r²SCAN", "program": "dft", "energy_above_hull_meV_per_atom": 18, "magnetic_order": "none"}, "notes_on_the_results": {"notes": ["The free electrons' plasma energy is 3.05 eV (3.0 across c and 3.1 along c). The mean ε₁ first rises through zero at 2.23 eV, but with an ε₂ of 8.4 that is too damped to count as a plasmon. The lowest zero that is sharp, or has little loss, is the plasmon at 10.90 eV.", "Up to 8 eV, the mean ε₂ of the transitions between bands has local peaks of 11 at 3.4 eV and 3.5 at 7.6 eV. It is already over 1 at 0.3 eV, the lowest energy that is looked at, so no onset is given. A clear window, in which it stays under 1 just above the plasmon, is looked for only where the plasmon lies under 5 eV.", "At 633 nm, by axis, ε is −2.8 + 10i across c and −10 + 11i along c. Depending on the polarisation, it reflects 49% across c and 68% along c, a contrast of 19 points.", "Between 0.5 and 5 eV, a small sphere of it in water absorbs with its most prominent peak at 2.22 eV, where its cross-section for each volume is 25 μm² per μm³ and ε is −3.9 + 6.7i for the polarisation that absorbs most. By 5 eV that cross-section has risen further, to 69. The sphere's plasmon needs ε₁ near −3.5 and a small ε₂.", "From 0.79 eV to 1.23 eV, ε₁ is negative for one polarisation and positive for another, and that is the widest of several such stretches. But to count as hyperbolic it has to be larger in size than ε₂ in both, and no such range is 0.05 eV wide. Within that stretch it comes nearest at 0.88 eV, where ε is −10 + 45i across c and 4.2 + 39i along c."]}, "run_times": {"this_property": ["r²SCAN single point with independent-particle optics (10 atoms, 216 k-points, 221 bands, k·p interpolation between the k-points): 3.0 min on 4 vCPUs (AMD EPYC)."]}}